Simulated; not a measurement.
{"formula": "KH3Se2O6", "space_group": "Pbcn", "property": "an insulator's quasiparticle gap, as photoemission measures it", "method": {"name": "a repeat of G₀W₀, starting from the crystal as relaxed in r²SCAN+rVV10", "program": "VASP 6.6.1", "settings": {"start": "r²SCAN"}, "as_run": ["G₀W₀ was repeated only on a coarser k-mesh and with the smaller bases, with no estimate of the repeat's own error. The corrections for finer meshes and for the largest basis are our DFT code's in both results, and are unchecked."], "by_quantity": ["band gap, least direct gap: G₀W₀ from r²SCAN"], "the_first_calculation_in_general": "One step of many-body perturbation theory corrects a starting functional's band edges for screened exchange and correlation. Excitons, phonons and spin–orbit coupling, which usually lower absorption edges, are left out. Started from r²SCAN it averaged 0.1 eV above 24 simple solids' measured gaps, and started from HSE06 0.3, scattering by 0.2. From r²SCAN, shallow filled d levels left gaps too narrow, by 1.4 eV in CuCl and 0.5 in ZnO, probably partly because our basis is incomplete. Our DFT code calculates the quasiparticle levels. Our own scripts extrapolate them in plane waves and k-points, interpolate the corrections onto the crystal's denser bands, and for heavy atoms may estimate spin–orbit coupling from its effect in r²SCAN.", "caveats": ["In the real crystal, the H of each of the shortest hydrogen bonds lies in one of two places at random. Here it lies midway between them."]}, "notes": ["VASP repeated G₀W₀ from r²SCAN on the ground state's structure, with its own PAW files, on 2 k-points. VASP also repeated the runs that extrapolate the basis, up to a cutoff of 165 eV in the screening, on a coarse mesh. The corrections for finer meshes and higher cutoffs are our DFT code's."], "caution": "Some of these results are doubtful; see the notes after them.", "values": {"band_gap_by_G₀W₀_from_r²SCAN_in_eV": 7.62, "least_direct_gap_by_G₀W₀_from_r²SCAN_in_eV": 7.62, "excess_of_the_least_direct_gap_over_the_band_gap_by_G₀W₀_from_r²SCAN_in_eV": 0}, "structure": {"cell": {"a": 15.927, "b": 6.075, "c": 6.246}, "sites": [["K", "4c", 0, 0.1815, 0.25], ["H", "4c", 0, 0.62, 0.25], ["H", "8d", 0.1751, 0.0649, 0.5356], ["Se", "8d", 0.1505, 0.3208, 0.7971], ["O", "8d", 0.0638, 0.3894, 0.6443], ["O", "8d", 0.1124, 0.1091, 0.9359], ["O", "8d", 0.2103, 0.1889, 0.5973]], "relaxed_in": "r²SCAN+rVV10", "starting_structure": "a calculated one from the Materials Project"}, "notes_on_the_results": {"notes": ["Band gap by G₀W₀: 7.62 eV with VASP's runs in place of those of our DFT code, against 7.63 from our DFT code alone.", "G₀W₀ was repeated only on a coarser k-mesh and with the smaller bases, with no estimate of the repeat's own error. The corrections for finer meshes and for the largest basis are our DFT code's in both results, and are unchecked."]}, "run_times": {"this_calculation": ["VASP, G₀W₀@r²SCAN quasiparticle energies with their ground state, 3 runs (48 atoms, 2 k-points): from 16 min (1,560 bands, 100 eV screening cutoff) to 90 min (3,120 bands, 165 eV screening cutoff) on 60 vCPUs, summing to 2.4 h."]}}